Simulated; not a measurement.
{"formula": "LaIr3", "space_group": "R-3m", "property": "relaxed structure and ground state", "method": {"name": "r²SCAN", "program": "dft", "spin_orbit_shift_from": {"band gap": "r²SCAN+SOC", "formation energy": "r²SCAN+SOC"}, "in_general": "The crystal is relaxed with density functional theory in a plane-wave PAW code, using r²SCAN, a meta-GGA functional, with spin. DFT starts from a learned potential's guess (PET-MAD or PET-OMat) where that lies near the starting structure, and from the starting structure too where the guess goes far. A few collinear magnetic orders are tried wherever a moment survives, and the relaxation keeps the starting symmetry unless such an order lowers it. All this is at 0 K, for perfectly ordered crystals, without zero-point energy, spin–orbit coupling, a Hubbard U or long-range dispersion forces."}, "values": {"volume_Å3_per_atom": 18.54, "density_g_per_cm3": 16.02, "formation_energy_eV_per_atom": -0.581, "cohesive_energy_eV_per_atom": 6.91, "band_gap_eV": 0.0, "formation_energy_with_spin_orbit_eV_per_atom": -0.586, "band_gap_with_spin_orbit_eV": 0.0, "magnetic_order": "none"}, "structure": {"cell": {"a": 5.388, "c": 26.555}, "sites": [["La", "3a", 0, 0, 0], ["La", "6c", 0, 0, 0.1395], ["Ir", "3b", 0, 0, 0.5], ["Ir", "6c", 0, 0, 0.3313], ["Ir", "18h", 0.164, 0.836, 0.4133]], "relaxed_in": "r²SCAN", "starting_structure": "a calculated one from the Materials Project", "before_relaxation": {"space_group": "R-3m", "cell": {"a": 5.393, "c": 26.583}, "sites": [["La", "3a", 0, 0, 0], ["La", "6c", 0, 0, 0.1396], ["Ir", "3b", 0, 0, 0.5], ["Ir", "6c", 0, 0, 0.3313], ["Ir", "18h", 0.1641, 0.8359, 0.4134]]}}, "notes_on_the_results": {"notes": ["Relaxed LaIr₃: space group R-3m, 12 atoms in the primitive cell, 18.54 Å³ per atom, 16.02 g/cm³", "Neighbours: La1 has 18 Ir (6 at 3.11 and 12 at 3.43 Å) and 2 La at 3.70 Å. La2 has 12 Ir (6 at 3.12, 3 at 3.19 and 3 at 3.41 Å) and 4 La (3 at 3.43 and 1 at 3.70 Å). Ir1 has 6 Ir at 2.77 Å and 6 La at 3.19 Å [icosahedron]. Ir2 has 9 Ir (3 at 2.60, 3 at 2.66 and 3 at 3.11 Å) and 3 La at 3.11 Å. Ir3 has 7 Ir at 2.60 to 2.77 Å and 5 La (2 at 3.12, 1 at 3.41 and 2 at 3.43 Å) [icosahedron].", "Formation energy: −0.581 eV per atom, from double hcp La (space group P6_3/mmc) and fcc Ir (space group Fm-3m).", "Cohesive energy: 6.91 eV per atom, from free atoms. The elements' own are La 3.93, Ir 7.12. The calculated values leave out spin–orbit coupling, which lowers the cohesive energy of this crystal by 0.57 eV per atom, to 6.34. That estimate combines the change in its formation energy with those in the elements' own cohesive energies.", "Magnetism: no moments. No lower state came from starting with parallel or opposed spins.", "Band gap (r²SCAN): none, so it is a metal. The density of states at the Fermi level, averaged over about 0.1 eV, is 0.81 per eV per atom.", "In r²SCAN it is a metal with spin–orbit coupling and without it. The coupling lowers the density of states at the Fermi level by 0.01 per eV per atom, to 0.80.", "In r²SCAN the coupling lowers the formation energy by 0.005 eV per atom, to −0.586."]}, "run_times": {"this_calculation": ["r²SCAN single point, 12 runs (12 atoms): from 14 s to 1.9 min (both of those: 196 k-points, spin-polarised, light settings) on 4 vCPUs, summing to 7.5 min.", "r²SCAN relaxation (12 atoms, 196 k-points, 5 steps): 16 s on 4 vCPUs (Intel Xeon 6975P-C).", "r²SCAN single point with band energies (12 atoms, 242 k-points, bands at 98 k-points): 1.8 min on 4 vCPUs (AMD EPYC 7R43).", "r²SCAN single point with density of states (12 atoms, 108 k-points, 864-point k-mesh for the density of states): 34 s on 4 vCPUs (Intel Xeon Platinum 8488C).", "r²SCAN+SOC single point with density of states (12 atoms, 108 k-points, 864-point k-mesh for the density of states): 4 s on one H100 GPU.", "Together these used 41 vCPU-minutes and 4 s of an H100."]}}